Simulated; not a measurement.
{"formula": "CuSnSeF", "space_group": "P4/nmm", "property": "electric field gradients and quadrupole couplings", "method": {"name": "r²SCAN", "program": "dft", "known_error": "In our tests on 74 crystals, 83 quadrupole couplings of various elements lay typically 10% from the measured ones, and within 25% four times in five, though small ones can be far off."}, "notes": ["The gradients are for atoms at rest. Vzz is the tensor's principal value of largest size. A coupling is the size of eQVzz/h, for the isotope's tabulated quadrupole moment Q (Stone, IAEA, INDC(NDS)-0833, 2021).", "Spin–orbit coupling is left out, which can move the gradients at and beside Sn. In our tests it moved some heavy elements' by next to nothing, and Bi's in Bi₂Se₃ by over half.", "The remaining notes are on the crystal's structure and ground state.", "r²SCAN puts Cu's and Ag's filled d levels too high, so such a compound's gap is typically 0.6 to 1.1 eV too narrow, and can close."], "structure": {"origin_choice": 2, "cell": {"a": 3.959, "c": 9.03}, "sites": [["Cu", "2a", 0.75, 0.25, 0], ["Sn", "2c", 0.25, 0.25, 0.3337], ["Se", "2c", 0.25, 0.25, 0.8288], ["F", "2b", 0.75, 0.25, 0.5]], "relaxed_in": "r²SCAN", "starting_structure": "a calculated one from the Open Quantum Materials Database"}, "values": {"sites": {"Cu": {"Vzz_1e21_V_per_m2": -0.74, "asymmetry": 0.0, "Vzz_axis": "along c", "isotope": "63Cu", "quadrupole_coupling_size_MHz": 3.95, "highest_NQR_line_MHz": 1.98}, "Sn": {"Vzz_1e21_V_per_m2": 4.07, "asymmetry": 0.0}, "Se": {"Vzz_1e21_V_per_m2": 1.07, "asymmetry": 0.0}, "F": {"Vzz_1e21_V_per_m2": 1.0, "asymmetry": 0.0}}}, "ground_state": {"method": "r²SCAN", "program": "dft", "energy_above_hull_meV_per_atom": 111, "magnetic_order": "none"}, "notes_on_the_results": {"notes": ["By Löwdin's projections, Cu's d orbitals hold 9.83 electrons, and dxy + dx²−y² − (dxz + dyz)/2 − dz² is −0.01, with z along the axis of Vzz. These counts move charge from anions to cations, so they compare only between sites with like neighbours, and to about 0.03 electron. A positive imbalance makes Vzz more positive, but uneven p orbitals, which aren't counted, often outweigh it."]}, "run_times": {"this_property": ["r²SCAN single point with electric field gradients (8 atoms, 256 k-points): 11 s on 4 vCPUs (AMD EPYC).", "r²SCAN single point (8 atoms, 256 k-points): 13 s on 4 vCPUs (AMD EPYC).", "Together these used 96 vCPU-seconds."]}}